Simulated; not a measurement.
{"formula": "CrP", "space_group": "Pnma", "property": "vacancy", "of": {"defect": "P vacancy", "charge": 0}, "method": {"name": "r²SCAN supercell, relaxed in a fixed cell", "program": "dft", "known_error": "In 25 pure metals the vacancy's energy was 0.3 eV from the measured one on average and up to 1.1 eV off; no alloy or metallic compound was checked, and of magnetic compounds only two oxides, whose O vacancies were 0.3 and 0.9 eV too high."}, "notes": ["It is in an antiferromagnetic supercell of 64 atoms that repeats every 10.6 Å.", "In the compound the chemical potential of P is at most its element's, and wherever it is lower, the vacancy costs less by as much.", "The remaining notes are on the crystal's structure and ground state.", "A non-collinear magnetic order, of which none was calculated, may be lower.", "r²SCAN can give a metal moments that are too large, or that the real one lacks, and can choose the wrong order."], "caution": "The crystal's structure or ground state is in some doubt; see the notes after the results.", "values": {"formation_energy_with_its_atom_put_in_its_element_eV": 2.84, "the_same_with_no_atom_moved_eV": 2.91, "element_as": "black P (space group Cmce; measured enthalpies usually start from red P or else from white P, which lies higher)", "change_of_net_moment_muB": 0.4}, "structure": {"cell": {"a": 5.367, "b": 3.481, "c": 5.962}, "sites": [["Cr", "4c", 0.0124, 0.25, 0.2078], ["P", "4c", 0.1995, 0.25, 0.5785]], "relaxed_in": "r²SCAN", "starting_structure": "a calculated one from the Materials Project"}, "ground_state": {"method": "r²SCAN", "program": "dft", "energy_above_hull_meV_per_atom": 0, "magnetic_order": "antiferromagnetic"}, "notes_on_the_results": {"notes": ["Relaxing moves the nearest atoms: 6 Cr by under 0.01 Å on average.", "A learned potential (PET-OMat) gave DFT its first guess, and found no other low minimum by pushing the atoms around this vacancy.", "The remaining notes are on the crystal's structure and ground state.", "Learned potentials relaxed some other structures of this formula and put them higher, and DFT didn't calculate them, so one may still be lower."]}, "run_times": {"this_property": ["The learned potential PET-OMat, relaxations of a supercell with a vacancy (63 atoms, 1 defect position): 31 s on 16 vCPUs (AMD EPYC).", "r²SCAN relaxation in a fixed cell, 2 runs (3×3×3 k-mesh, spin-polarised): 83 s (64 atoms, 4 steps) and 1.7 min (63 atoms, 5 steps) on 16 vCPUs (AMD EPYC).", "r²SCAN single point, 3 runs (spin-polarised): from 21 s (8 atoms, 1,536 k-points) to 4.6 min (63 atoms, 192 k-points) on 16 vCPUs (AMD EPYC), summing to 6.0 min.", "r²SCAN single point (8 atoms, 216 k-points, spin-polarised): 20 s on 4 vCPUs (AMD EPYC).", "Together these used 2.6 vCPU-hours.", "Its runs, timed or not, include those on the perfect crystal, but not any shared ones behind its element's energy."]}}